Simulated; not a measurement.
{"formula": "Ni2GaSeS2", "space_group": "P1", "property": "Bader charges", "method": {"name": "r²SCAN, with Bader's analysis of the density", "program": "our DFT code", "known_error": "In our tests on over 100 crystals, our DFT code's and VASP's mean charges of an element differed by 0.01 e in the median, and by about 0.3 e at most, in perchlorates, where our DFT code's match a calculation with all the electrons."}, "notes": ["Sites are numbered by element in the order of the structure's list, and are given only where an element's atoms differ by 0.05 e or more.", "A Bader charge is not an oxidation state: in a salt it's usually smaller, and in an alloy it also counts how the atoms share the space.", "Our own script averages the atoms' charges, and gives any maximum of the density on a bond between two like atoms of a non-metal or metalloid to those atoms.", "The remaining notes are on the crystal's structure and ground state.", "r²SCAN's large moments can open a gap in a chalcogenide or pnictide of Fe, Co or Ni that is really a metal, as FeSe is, though a real gap may also be over twice as wide.", "r²SCAN can choose the wrong magnetic order, or give one to a crystal that really has none."], "caution": "The crystal's structure or ground state is in some doubt; see the notes after the results.", "values": {"mean_charges_e": {"Ni": 0.64, "Ga": 1.16, "Se": -0.69, "S": -0.87}, "charges_of_unlike_sites_e": {"Ni1": 0.64, "Ni2": 0.64, "Ni3": 0.67, "Ni4": 0.61}, "mean_basin_volumes_Å3": {"Ni": 13.3, "Ga": 13.3, "Se": 26.7, "S": 22.8}}, "structure": {"cell": {"a": 6.437, "b": 6.474, "c": 6.561, "alpha": 70, "beta": 78.77, "gamma": 60.87}, "sites": [["Ni", "1a", 0, 0, 0], ["Ni", "1a", 0.0487, 0.4553, 0.4809], ["Ni", "1a", 0.3882, 0.3457, 0.9805], ["Ni", "1a", 0.7027, 0.1789, 0.521], ["Ga", "1a", 0.3555, 0.8129, 0.5114], ["Ga", "1a", 0.7179, 0.6359, 0.0114], ["Se", "1a", 0.3542, 0.9644, 0.1161], ["Se", "1a", 0.7189, 0.7741, 0.6145], ["S", "1a", 0.0341, 0.1035, 0.6423], ["S", "1a", 0.0468, 0.6123, 0.119], ["S", "1a", 0.3486, 0.4431, 0.6221], ["S", "1a", 0.6975, 0.2717, 0.1539]], "relaxed_in": "r²SCAN", "starting_structure": "a calculated one from the Open Quantum Materials Database"}, "ground_state": {"method": "r²SCAN", "program": "our DFT code", "energy_above_hull_meV_per_atom": 54, "magnetic_order": "antiferromagnetic"}, "notes_on_the_results": {"notes": ["The remaining notes are on the crystal's structure and ground state.", "The crystal's relaxation began in space group Cc with 12 atoms in the primitive cell, and didn't keep that symmetry."]}, "run_times": {"this_property": ["Our DFT code, r²SCAN single point with Bader charges (24 atoms, 224 k-points, spin-polarised): 8.7 min on 16 vCPUs (AMD EPYC)."]}}